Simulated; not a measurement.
{"formula": "SrZn5", "space_group": "Pnma", "property": "surface energy and work function", "of": {"face": "(1 0 0)", "terminations": ["Zn, with Zn at 0.52 Å beneath it as cut", "Sr, with 2 Zn at 0.72 Å beneath it as cut"]}, "method": {"name": "r²SCAN on a slab", "program": "dft", "known_error": "In our r²SCAN tests, work functions were 0.2 eV too low on average and up to 0.7 (37 faces of 16 crystals), and five elements' mean surface energies within 21% of measurement; compounds' are untested."}, "notes": ["The surface stress is rough: in our test on one face of a metal, it went from 0.8 to 1.9 N/m with the mesh and the thickness.", "The cut breaks 28.8 Sr–Zn (3.28 to 3.91 Å), 14.4 Zn–Zn (2.53 to 2.62 Å) and 5.8 Sr–Sr (3.95 Å) bonds per nm², for the two new faces together.", "The slab's two sides differ, so its energy and stress are their means, and any pair of numbers is in the order of the terminations.", "The slab is bare and stoichiometric. A learned potential (PET-OMat) chose its cut and starting positions, from which r²SCAN relaxed it, with its middle held. A reconstruction may have been missed, and no other thickness was tried."], "structure": {"cell": {"a": 12.963, "b": 5.213, "c": 6.65}, "sites": [["Sr", "4c", 0.089, 0.25, 0.1407], ["Zn", "4c", 0.2877, 0.25, 0.8323], ["Zn", "4c", 0.2923, 0.25, 0.4495], ["Zn", "4c", 0.48, 0.25, 0.9071], ["Zn", "8d", 0.1446, -0.0002, 0.648]], "relaxed_in": "r²SCAN", "starting_structure": "a measured one from the Crystallography Open Database", "slab": {"atoms": 24, "thickness_A": 13.0, "surface_cell": {"a": 5.21, "b": 6.65, "gamma": 90.0}}}, "values": {"mean_surface_energy_J_per_m2": 0.89, "work_function_eV": [3.89, 2.62], "mean_tensile_surface_stress_averaged_over_directions_N_per_m": 0.8, "outer_atoms_move_out_from_slab_middle_A": [{"Zn": -0.13}, {"Sr": -0.07}]}, "ground_state": {"method": "r²SCAN", "program": "dft", "energy_above_hull_meV_per_atom": 0, "magnetic_order": "none"}, "notes_on_the_results": {"notes": ["Another cut of this face gives 0.93 J/m², as the mean of its two sides."]}, "run_times": {"this_property": ["The learned potential PET-OMat, first guess at the structure, which DFT may not use (24 atoms): 10 s on 4 vCPUs (AMD EPYC).", "The learned potential PET-OMat, screening and relaxations of candidate slabs, 3 runs (at most 112 atoms): from 54 s (1 face) to 4.3 min (12 faces) on 16 vCPUs (AMD EPYC), summing to 6.9 min.", "r²SCAN relaxation in a fixed cell (48 atoms, 21 k-points, cell with vacuum, 5 steps): 5 s on one H100 GPU.", "r²SCAN relaxation in a fixed cell, 4 runs (cell with vacuum): from 74 s (48 atoms, 21 k-points, 4 steps) to 4.4 min (48 atoms, 24 k-points, 5 steps) on 16 vCPUs (Intel Xeon), summing to 8.7 min.", "r²SCAN single point, 9 runs: from 61 s (24 atoms, 495 k-points) to 2.9 min (48 atoms, 55 k-points, cell with vacuum) on 16 vCPUs (Intel Xeon), summing to 16 min.", "Together these used 8.5 vCPU-hours and 5 s of an H100.", "These runs were for 5 cuts of its faces together."]}}